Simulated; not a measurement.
{"formula": "Pd7SnP2", "space_group": "I4/mmm", "property": "plasma frequency and Fermi velocity", "method": {"name": "r²SCAN", "program": "The DFT code and BoltzTraP2 26.3.1", "known_error": "In our tests on 28 metals, its plasma frequencies missed the measured ones by 13% in the median and were mostly too high, most of all in the magnets Fe and FeSn, at 1.7 and 2.6 times the measured."}, "notes": ["BoltzTraP2 interpolated the bands from 13107 irreducible k-points. The sums over the Fermi surface are at 300 K, without spin–orbit coupling. The plasma frequency is Drude's, unscreened. All electrons are taken to have one mean free path λ, which isn't calculated. Correlations that make electrons heavier are left out."], "values": {"plasma_frequency_eV": 4.27, "rms_fermi_velocity_1e5_m_per_s": 4.61, "resistivity_times_mean_free_path_1e-16_ohm_m2": 14.3, "lowest_plasma_frequency_eV": 3.31, "highest_plasma_frequency_eV": 4.68, "resistivity_times_mean_free_path_along_best_axis_1e-16_ohm_m2": 11.4, "resistivity_times_mean_free_path_along_worst_axis_1e-16_ohm_m2": 29.3}, "structure": {"cell": {"a": 3.986, "c": 19.543}, "sites": [["Pd", "2a", 0, 0, 0], ["Pd", "4d", 0, 0.5, 0.25], ["Pd", "8g", 0, 0.5, 0.1061], ["Sn", "2b", 0, 0, 0.5], ["P", "4e", 0, 0, 0.1737]], "relaxed_in": "r²SCAN", "starting_structure": "a calculated one from the Alexandria database"}, "ground_state": {"method": "r²SCAN", "program": "dft", "energy_above_hull_meV_per_atom": 16, "magnetic_order": "none"}, "notes_on_the_results": {"notes": ["The plasma frequency is 4.68 eV in the ab plane and 3.31 along c, with a root mean square of 4.27. On their own k-mesh, these sums have 0.51 states per eV and atom at the Fermi level.", "The resistivity times λ is 11.4 × 10⁻¹⁶ Ω m² in the ab plane and 29.3 along c, with a harmonic mean of 14.3."]}, "run_times": {"this_property": ["r²SCAN single point with band energies (10 atoms, 288 k-points, bands at 60 k-points): 17 s on 4 vCPUs (AMD EPYC).", "r²SCAN single point with band energies, 32 runs (10 atoms, 288 k-points): from 11 s (bands at 157 k-points) to 30 s (bands at 1,008 k-points) on 16 vCPUs (AMD EPYC), summing to 12 min.", "BoltzTraP2, band interpolation and Boltzmann transport, 5 runs (10 atoms, 8 bands): from 6 s (60 irreducible k-points) to 33 s (2,299 irreducible k-points) on 4 vCPUs (AMD EPYC), summing to 65 s.", "BoltzTraP2, band interpolation and Boltzmann transport, 2 runs (10 atoms, 8 bands): 4.3 min (6,664 irreducible k-points) and 14 min (13,107 irreducible k-points) on 32 vCPUs.", "Together these used 13 vCPU-hours."]}}